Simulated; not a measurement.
{"formula": "BaMoO4", "space_group": "I4_1/a", "property": "how the gap and the moments change with volume and pressure", "method": {"name": "a calculation under pressure, starting from the crystal as relaxed in rVV10", "program": "VASP 6.6.1", "run_in": "rVV10", "as_run": ["VASP calculated the response to pressure, in rVV10."], "in_general": "The crystal is held at 2% less and more volume, or 1% if its gap is narrow, with its shape and atoms relaxed, in the ground state's own method and magnetic order. The gap is that method's own, and not a hybrid's. No slope counts where the two sides differ widely, as when another band edge or spin state takes over. Our DFT code or VASP gives each cell's forces, stress, moments and levels. Our DFT code relaxes the atoms, and our own scripts do so for VASP, whose stress they correct for its cutoff. They also choose the cells and take differences."}, "values": {"gap's_slope_with_the_logarithm_of_the_volume_in_eV": -0.3, "gap's_slope_with_pressure_in_meV_per_GPa": 4.6, "least_direct_gap's_slope_with_the_logarithm_of_the_volume_in_eV": -0.3, "growth_of_the_moments_for_1%_more_volume_in_%": null, "bulk_modulus_under_hydrostatic_pressure_in_GPa": 66}, "structure": {"origin_choice": 2, "cell": {"a": 5.631, "c": 12.801}, "sites": [["Ba", "4a", 0, 0.25, 0.125], ["Mo", "4b", 0, 0.25, 0.625], ["O", "16f", 0.1232, 0.0159, 0.7032]], "relaxed_in": "rVV10", "starting_structure": "a measured one from the Crystallography Open Database"}, "notes_on_the_results": {"notes": ["VASP calculated the response to pressure, in rVV10.", "Under pressure: with 2% less and more volume (steps of 0.02 in ln V), and the shape and atoms relaxed, the pressure changes by +1.38 and −1.25 GPa, which is a bulk modulus of 65.5 GPa. Each 1% of volume changes a by 0.28% and c by 0.43%.", "The rVV10 gap changes by +7 meV when squeezed and by −5 meV when stretched, so dE/d ln V is −0.30 eV and dE/dP is 4.6 meV per GPa.", "The gap stays direct, so the least direct gap has the same slope."]}, "run_times": {"this_calculation": ["The learned potential PET-OMat, finite-difference Hessian to precondition DFT's relaxation, 7 runs (12 atoms): 9 to 10 s each on 4 vCPUs (AMD EPYC), summing to 67 s.", "VASP, rVV10 relaxation in a fixed cell, 7 runs (12 atoms, 200 k-points): from 2.9 min (2 steps) to 4.8 min (3 steps) on 16 vCPUs, summing to 25 min.", "VASP, rVV10 single point with band energies, 3 runs (12 atoms, 4×4×4 k-mesh): from 85 s to 2.2 min (both of those: bands at 44 k-points) on 16 vCPUs (AMD EPYC), summing to 5.5 min.", "Together these used 8.3 vCPU-hours."]}}